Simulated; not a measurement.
{"formula": "CuNiO2", "space_group": "P6_3/mmc", "property": "magnetic ground state among collinear orders", "method": {"name": "r²SCAN+U (U = 3 eV on Cu and 2.4 eV on Ni)", "program": "dft", "known_error": "On oxides and halides with a U in our tests, it told rightly whether a magnet has a net moment or is an antiferromagnet in 158 of 184, missed measured ordered moments by 0.3 μB on average, and gave an order to 10 of 11 that really have none. Its competing phases and elements may have used any of our builds. Put on one zero, their energies agreed within 0.13 meV per atom in nine of ten, but about one magnetic run in fifty ended in another state."}, "notes": ["The moments are spins alone, and a site's is that within a sphere whose radius is about 0.4 of its atom's shortest bond.", "The polarisation is averaged over about 0.1 eV."], "caution": "Some of these results are doubtful; see the notes after them.", "values": {"magnetic_order": "ferromagnetic", "kind_of_order_is_decided_in_this_method": true, "net_moment_μB_per_formula_unit": 1.0, "magnetisation_T": 0.28, "site_moments_μB": {"Cu": -0.17, "Ni": 1.3, "O": -0.09}, "spin_polarisation_at_fermi_level_percent": 100, "whole_band_gap_of_the_insulating_spin_eV": 2.86, "list_of_orders": [{"order": "parallel spins", "energy_meV_per_magnetic_atom": 0}, {"order": "spins opposed in none of the Ni–Ni pairs at 2.93 Å and all at 5.66 Å", "energy_meV_per_magnetic_atom": 34}, {"order": "spins opposed in 2/3 of the Ni–Ni pairs at 2.93 Å and none at 5.66 Å", "energy_meV_per_magnetic_atom": 61}, {"order": "spins opposed in 2/3 of the Ni–Ni pairs at 2.93 Å and all at 5.66 Å", "energy_meV_per_magnetic_atom": 70}]}, "structure": {"cell": {"a": 2.929, "c": 11.311}, "sites": [["Cu", "2c", "1/3", "2/3", 0.25], ["Ni", "2a", 0, 0, 0], ["O", "4f", "1/3", "2/3", 0.0895]], "relaxed_in": "r²SCAN+U (U = 3 eV on Cu and 2.4 eV on Ni)", "starting_structure": "a calculated one from the Alexandria database"}, "ground_state": {"method": "r²SCAN+U", "program": "dft", "energy_above_hull_meV_per_atom": 134}, "notes_on_the_results": {"notes": ["By their coarse meshes of k-points, the list's energies can be several meV off.", "Another structure of this formula, one from the Materials Project in space group C2/m, lies 118 meV per atom below the crystal.", "This is the lowest state found from seven collinear starts. The list's distances and energies, per Ni, are from rougher runs with fewer k-points, on the structure relaxed from parallel spins. With the two compared states relaxed and with the full k-points, the best other state lies 36 meV per Ni higher. The list leaves out the state without moments, which lies at +844.", "The electrons with a U may settle in several states, and this is the lowest that a search found in this cell.", "It is a half-metal, with its gap in the minority spin.", "The crystal comes out as a metal with its U, which suits insulators: a U favours moments, and an order of charges or orbitals that would open a gap can be missed."]}}